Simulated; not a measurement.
{"formula": "HfIrPtCu", "space_group": "Pmmm", "property": "orbital make-up of the electronic states", "method": {"name": "r²SCAN, with Löwdin's projections of the states", "program": "our DFT code", "known_error": "In our tests on 61 crystals, our DFT code and VASP agreed within 0.05 eV on a centre and 1 point on a share nine times in ten, but another choice of orbitals often changes a share by 10 to 60% of itself, and typically moves a centre by 0.1 eV, or by 0.3 for an early metal's d and 0.7 for a metal's p."}, "notes": ["Our DFT code projects the states on free atoms' orbitals, made orthogonal by Löwdin's method, and our own script averages over energy, so counts and shares are approximate.", "A shell's centre is the mean energy of the middle 80% of its filled states, over all its element's atoms, and its marks are the means around their 10% and 90% points. Its count includes its share of the bonds, so a formally empty shell has one too.", "Energies are from the Fermi level, and states are counted down to −12 eV, or −17 for Hf 5d. A shell may have gaps between its marks, so its centre is a mean and needn't be a level. Weight in a distant band can pull a mark far out, and the centre too.", "Densities of states are of both spins, and are converged to about 5%, except beside narrow peaks and in dips. Those at the Fermi level are averaged over about 0.1 eV, so beside a steep edge they take in its tail.", "These states are calculated without spin–orbit coupling, which would split Hf 5d, Ir 5d and Pt 5d."], "caution": "Some of these results are doubtful; see the notes after them.", "values": {"filled_shells": {"Hf 5d": {"electrons_per_atom": 3.0, "centre_eV": -4.21, "lower_mark_eV": -6.5, "upper_mark_eV": -1.6}, "Ir 5d": {"electrons_per_atom": 8.1, "centre_eV": -3.34, "lower_mark_eV": -5.8, "upper_mark_eV": -1.4}, "Pt 5d": {"electrons_per_atom": 8.9, "centre_eV": -4.37, "lower_mark_eV": -6.2, "upper_mark_eV": -2.0}, "Cu 3d": {"electrons_per_atom": 9.7, "centre_eV": -3.47, "lower_mark_eV": -5.1, "upper_mark_eV": -2.2}}, "states_at_the_fermi_level_per_eV_per_atom": 0.18, "mean_states_per_eV_per_atom_in_ranges_from_the_fermi_level": {"−1.5 to 0 eV": 0.42, "−0.3 to 0 eV": 0.12, "0 to 0.3 eV": 0.29, "0 to 1.5 eV": 0.54}, "shares_at_the_fermi_level_percent": {"Hf 5d": 23, "Ir 5d": 15, "Cu 3d": 11, "Pt 5d": 11, "the rest": 40}, "states_at_the_fermi_level_per_eV_per_atom_of_its_element": {"Hf 5d": 0.17, "Ir 5d": 0.11, "Pt 5d": 0.082, "Cu 3d": 0.083}}, "structure": {"cell": {"a": 3.709, "b": 3.972, "c": 4.103}, "sites": [["Hf", "1a", 0, 0, 0], ["Ir", "1f", 0.5, 0.5, 0], ["Pt", "1d", 0.5, 0, 0.5], ["Cu", "1g", 0, 0.5, 0.5]], "relaxed_in": "r²SCAN", "starting_structure": "a calculated one from the Alexandria database"}, "ground_state": {"method": "r²SCAN", "program": "our DFT code", "energy_above_hull_meV_per_atom": 9, "magnetic_order": "none"}, "notes_on_the_results": {"notes": ["Within 1.5 eV of the Fermi level the density of states, per eV and atom and averaged over about 0.1 eV, is highest (1.17) at the lower end of that range. Within 1.5 eV of the Fermi level it is lowest (0.099) at −0.40 eV.", "The rest of the states lies in shells that aren't named, such as most elements' outer s, or in no orbital, as between the atoms. At the Fermi level it is so large that the named shells are a poor description. Most metals' empty p shells aren't projected on, so their neighbours' counts and shares take in part of that weight."]}, "run_times": {"this_property": ["Our DFT code, r²SCAN single point with density of states (4 atoms, 810 k-points, 4,896-point k-mesh for the density of states): 42 s on 4 vCPUs (AMD EPYC)."]}}